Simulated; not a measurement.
{"property": "how strain changes a hop's barrier", "host": "α-quartz", "formula": "SiO2", "defect": "an interstitial Zn", "symbol": "Zn_i", "method": "Plane-wave PAW DFT, in a supercell of 144 sites with one k-point away from Γ, Gaussian smearing of 0.01 eV and no symmetry, at 0 K and without vibrations, dispersion or spin–orbit coupling. The starts are the lowest form and the highest saddle of the lowest path for long-range travel that a search with elastic bands had found in r²SCAN, without strain and with an older build. r²SCAN relaxed the atoms to 0.005 eV/Å without strain, and to 0.01 at each strain of the series. The saddle, to twice those forces, came from a minimum-mode search that tested its curvature and order once but not its ends, and was mostly followed by relaxations across that mode and our own Newton steps along it. HSE06 and PBEsol each moved the atoms again, without strain. Each method has its own lattice and elastic constants, and its cutoff's middle is 570 eV in r²SCAN, 510 eV in HSE06 and 510 eV in PBEsol. Each relaxed cell was searched for lower electronic states. A strained one starts from the unstrained structure and magnetic order, so another form may come lower under strain. Dipoles come from the stress less the perfect supercell's, averaged over the defect's own symmetry.", "known_error": "This kind missed its check against measurements. The main methods missed five measured migration volumes, all small, by 93% of their mean size on average. Only one was in a host with a gap, germanium, where r²SCAN has the right sign but over twice the size. No saddle's anisotropy was checked. A migration volume can depend on the supercell's size, mostly in oxides and Ge. In r²SCAN a larger supercell changed 13 of 77 migration volumes by over 10% and 0.5 Å³, with a median of 19% among those. Ten of them were among the 32 in oxides, and two among the five in Ge.", "definitions": "Strain and stress are positive in tension. The conventional cell's a lies along x and its b in the plane of x and y, and tensors are listed as xx, yy, zz, yz, xz and xy. The elastic dipole is minus the formation energy's slope in the strain, with the atoms' chemical potentials fixed. The relaxation volume is that energy's slope in the pressure, where 1 Å³ is 6.24 meV/GPa. It's the crystal's change of volume at a fixed number of sites. An atom's listed neighbours are only its nearest, and may leave out bonds that are over about a tenth longer. The barrier is the saddle's energy over the lowest form's, which needn't lie beside it, and leaves out the defect's formation. The migration dipole is the saddle's less the mean over the lowest form's orientations, and a positive migration volume means that pressure raises the barrier. Under biaxial strain the crystal is a film on the named plane with a free face, and under uniaxial stress a bar along the named direction with free sides, both by linear elasticity. Slopes are for the printed orientation under each equivalent plane or direction. The series takes at each sign the one that lowers the energy most, as if the defect could turn, and does so for the form and the saddle separately, so it gives the easiest copy of this hop, which needn't be enough for long-range travel. The barrier's slopes hold only while a strain splits the lowest form's orientations by less than kT.", "notes": ["In this host relaxation volumes, and the slopes that follow from them, can depend on the supercell's size. In r²SCAN a larger supercell changed 5 of 14 tested states' relaxation volumes in this host by 12 to 26%.", "The search for this path had a lower r²SCAN barrier in a larger supercell, so the barrier here, and any rate from it, probably depends on the cell's size.", "Another form lay within 0.15 eV of the lowest, and could fall below it under strain.", "This charge needn't be the stable one at a given Fermi level.", "Without strain, one such path runs only along one line, or any equivalent one, and the search found none as low that spreads further."], "host_crystal": {"space_group": "P3_221", "a_b_c_Å": {"r²SCAN": [4.919, 4.919, 5.416], "HSE06": [4.982, 4.982, 5.467], "PBEsol": [4.949, 4.949, 5.441]}, "volume_per_atom_Å3": {"r²SCAN": 12.61, "HSE06": 13.06, "PBEsol": 12.82}, "bulk_modulus_GPa": {"r²SCAN": 38, "HSE06": 32, "PBEsol": 31}, "elastic_constants_in_r²SCAN_GPa": {"C11": 86, "C12": 9, "C13": 12, "C14": 18, "C24": -18, "C33": 106, "C44": 59, "C56": 18, "C66": 39}, "band_gap_eV": {"r²SCAN": 6.61, "HSE06": 7.7, "PBEsol": 5.73}, "gap_under_pressure_meV_per_GPa": {"r²SCAN": 93.1, "HSE06": 105.0, "PBEsol": 78.1}}, "lowest_form": {"charge": 0, "net_spin_μB": 0, "structure_in_r²SCAN": {"point_group_within_0.1_Å": "2", "in_words": "One Zn lies between the sites, with 2 O at 2.15 to 2.16 Å and 1 Si at 2.36 Å. One O has 2 Si at 1.59 to 1.74 Å, and lies 0.71 Å from a site of O, which in the perfect crystal has 2 neighbours at a mean 1.61 Å. The host's other largest moves are O by 0.69 Å, O by 0.33 Å, O by 0.32 Å and Si by 0.31 Å.", "nearest_atoms_Å": ["O 0.87 0.70 -0.75", "Zn -0.87 -0.70 0.75", "Si 1.54 -0.68 -1.16", "Si 0.30 1.34 0.76", "O -2.67 -1.68 0.10", "O -0.80 -2.77 1.41", "O 2.52 -0.35 -2.41", "O -0.54 1.50 2.27", "Si -2.26 -3.13 0.75", "O -2.28 2.40 3.91"]}, "Bader_charges_and_volumes_in_r²SCAN": "Zn +0.34 e and 18.6 Å³; O -1.67 e and 15.1 Å³; the perfect host's O -1.68 e and 17.6 Å³; the perfect host's Si +3.37 e and 2.7 Å³", "elastic_dipole_eV": {"r²SCAN": [5.3, 6.5, 7.7, 3.0, -5.1, 1.0], "HSE06": [5.1, 4.2, 6.5, 2.5, -4.7, -0.6], "PBEsol": [4.2, 5.1, 6.3, 2.5, -4.4, 0.8]}, "relaxation_volume_Å3": {"r²SCAN": 26.8, "HSE06": 26.0, "PBEsol": 26.5}}, "saddle": {"charge": 0, "net_spin_μB": 0, "structure_in_r²SCAN": {"point_group_within_0.1_Å": "1", "in_words": "One Zn lies between the sites, with 1 O at 2.27 Å, 1 O at 2.52 Å, 1 Si at 2.57 Å and 1 O at 2.70 Å. One O has 2 Si at 1.60 to 1.66 Å, and lies 0.66 Å from a site of O, which in the perfect crystal has 2 neighbours at a mean 1.61 Å. The host's other largest moves are O by 0.54 Å, O by 0.50 Å, O by 0.39 Å and O by 0.38 Å.", "nearest_atoms_Å": ["O -0.94 0.79 -0.29", "Zn 0.94 -0.79 0.29", "Si -0.07 1.95 -0.95", "Si -1.48 -0.20 0.93", "O 3.12 -1.36 0.04", "O -0.84 -0.86 2.33", "O 4.90 0.47 -0.17", "O 4.05 -3.02 -1.74"]}, "Bader_charges_and_volumes_in_r²SCAN": "Zn +0.21 e and 19.7 Å³; O -1.71 e and 15.7 Å³", "elastic_dipole_eV": {"r²SCAN": [8.1, 8.6, 7.6, -1.5, -2.7, 0.9], "HSE06": [5.5, 7.5, 6.9, -2.3, -2.4, 0.5], "PBEsol": [5.9, 6.3, 6.2, -2.0, -2.0, 0.6]}, "relaxation_volume_Å3": {"r²SCAN": 34.2, "HSE06": 33.2, "PBEsol": 31.8}}, "hop": {"largest_moves_between_its_ends": "Zn by (0.2, 0.7, 0.9) Å", "barrier_eV": {"r²SCAN": 0.15, "HSE06": 0.08, "PBEsol": 0.07}, "migration_dipole_eV": {"r²SCAN": [2.2, 2.7, -0.1, -1.5, -2.7, 0.9], "HSE06": [0.9, 2.8, 0.4, -2.3, -2.4, 0.5], "PBEsol": [1.2, 1.7, -0.1, -2.0, -2.0, 0.6]}, "migration_volume_Å3": {"r²SCAN": 7.4, "HSE06": 7.2, "PBEsol": 5.3}, "slopes_of_the_barrier": {"meV_per_%_of_biaxial_strain": {"(0 0 1)": {"r²SCAN": -49, "HSE06": -37, "PBEsol": -29}}, "meV_per_%_of_strain_under_uniaxial_stress": {"[1 0 0]": {"r²SCAN": -23, "HSE06": -16, "PBEsol": -17}, "[1 1 0]": {"r²SCAN": -37, "HSE06": -31, "PBEsol": -23}, "[0 1 0]": {"r²SCAN": -2, "HSE06": -6, "PBEsol": 3}}}, "classical_rates_with_an_assumed_prefactor_of_1e13_per_s": {"at_400_°C": "A method's barrier is under 3 kT, so such a rate doesn't apply."}}, "agreement_of_the_methods": "Each of the defect's volumes and slopes has 3 methods. Of the 6 that aren't close to zero, they agree on every sign, and their range is a median 29% of the largest size.", "series_in_r²SCAN": {"hydrostatic_pressure": {"volume_change_%": [-1.5, 0.0, 1.5], "pressure_GPa": [0.59, 0.0, -0.55], "lowest_form": {"change_in_formation_energy_meV": [100, 0, -92], "mean_distance_from_Zn_to_its_2_nearest_O_Å": [2.145, 2.156, 2.168]}, "saddle": {"change_in_formation_energy_meV": [126, 0, -117], "mean_distance_from_Zn_to_its_2_nearest_O_Å": [2.389, 2.393, 2.394]}, "barrier_eV": [0.174, 0.147, 0.122]}, "biaxial_strain_on_(0 0 1)": {"strain_%": [-2.0, -1.0, 0.0, 1.0, 2.0], "stress_GPa": [-2.01, -0.96, 0.0, 0.89, 1.7], "volume_change_per_unit_strain": 1.77, "lowest_form": {"change_in_formation_energy_meV": [222, 106, 0, -95, -181], "mean_distance_from_Zn_to_its_2_nearest_O_Å": [2.124, 2.14, 2.156, 2.173, 2.192]}, "saddle": {"change_in_formation_energy_meV": [338, 159, 0, -139, -259], "mean_distance_from_Zn_to_its_2_nearest_O_Å": [2.387, 2.394, 2.393, 2.392, 2.397]}, "barrier_eV": [0.263, 0.201, 0.147, 0.103, 0.069]}, "uniaxial_stress_along_[1 0 0]_unless_another_is_named": {"strain_%": [-1.0, 0.0, 1.0], "stress_GPa": [-0.77, 0.0, 0.77], "volume_change_per_unit_strain": 0.74, "lowest_form": {"direction": ["[1 0 0]", null, "[1 1 0]"], "change_in_formation_energy_meV": [25, 0, -67], "mean_distance_from_Zn_to_its_2_nearest_O_Å": [2.151, 2.156, 2.168]}, "saddle": {"direction": ["[0 1 0]", null, "[1 1 0]"], "change_in_formation_energy_meV": [44, 0, -78], "mean_distance_from_Zn_to_its_2_nearest_O_Å": [2.389, 2.393, 2.367]}, "barrier_eV": [0.166, 0.147, 0.137]}}, "run_times": ["r²SCAN relaxation and search for lower states of the perfect supercell, in the DFT code (144 atoms): 97 s on 8 vCPUs (AMD EPYC).", "r²SCAN relaxation and search for lower states, in the DFT code (145 atoms): 110 s on 8 vCPUs (AMD EPYC).", "r²SCAN relaxations and searches for lower states under strain of the perfect supercell, in the DFT code, 5 runs (144 atoms): 147 to 279 s each on 8 vCPUs (AMD EPYC).", "r²SCAN relaxations and searches for lower states under strain, in the DFT code (145 atoms): 832 s on 8 vCPUs (AMD EPYC).", "r²SCAN saddle search and search for lower states, in the DFT code (145 atoms): 1,029 s on 8 vCPUs (Intel Xeon).", "r²SCAN saddle searches and searches for lower states under strain, in the DFT code (145 atoms): 1,512 s on 8 vCPUs (AMD EPYC).", "HSE06 relaxation and search for lower states of the perfect supercell, in the DFT code (144 atoms): 24 s on one H200.", "HSE06 relaxation and search for lower states, in the DFT code (145 atoms): 24 s on one H200.", "HSE06 saddle search and search for lower states, in the DFT code (145 atoms): 34 s on one H200.", "PBEsol relaxation and search for lower states of the perfect supercell, in the DFT code (144 atoms): 44 s on 8 vCPUs (AMD EPYC).", "PBEsol relaxation and search for lower states, in the DFT code (145 atoms): 75 s on 8 vCPUs (AMD EPYC).", "PBEsol saddle search and search for lower states, in the DFT code (145 atoms): 181 s on 8 vCPUs (AMD EPYC)."]}